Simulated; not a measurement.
{"formula": "KAu5", "space_group": "P6/mmm", "property": "phonon-limited electrical resistivity", "method": {"name": "Harmonic phonons and their coupling to the electrons by linear response in r²SCAN, without spin–orbit coupling, and then the Boltzmann equation, whose result our own script scales to the converged plasma energy", "program": "dft", "known_error": "In our tests it gave 0.35 to 1.6 times the measured resistivities of 37 compounds, and typically 0.85 times."}, "notes": ["The mesh of phonons stands for a supercell 11 Å wide. The electrons' smearing of 0.4 eV, with which the phonons were calculated, can hide a weak charge-density wave. For the sums over the Fermi surface, the phonons and their coupling were interpolated onto a much denser mesh.", "The resistivity that is given without an axis is the inverse of the conductivity's mean over directions, the mean free path is a mean too, and the plasma energy a root mean square.", "Spin–orbit coupling is left out, which may matter with Au.", "In our tests on 20 superconductors, λ in r²SCAN was typically 1.5 times the value inferred from experiment."], "caution": "Some of these results are doubtful; see the notes after them.", "structure": {"cell": {"a": 5.739, "c": 4.498}, "sites": [["K", "1a", 0, 0, 0], ["Au", "2c", "1/3", "2/3", 0], ["Au", "3g", 0.5, 0, 0.5]], "relaxed_in": "r²SCAN", "starting_structure": "a measured one from the Crystallography Open Database"}, "values": {"resistivity_300K_microohm_cm": 11, "resistivity_by_axis_300K_microohm_cm": {"a": 16, "c": 6.8}, "resistivity_rise_300K_percent_per_K": 0.34, "resistivity_77K_microohm_cm": 2.5, "resistivity_of_8nm_wire_along_best_of_three_axes_300K_microohm_cm": 18, "current_weighted_mean_free_path_300K_nm": 16, "drude_lifetime_300K_fs": 14, "electronic_thermal_conductivity_by_wiedemann_franz_300K_W_per_m_K": 66, "plasma_energy_eV": 5.6, "plasma_energy_by_axis_eV": {"a": 4.9, "c": 6.8}, "root_mean_square_fermi_speed_1e6_m_per_s": 1.07, "states_of_both_spins_at_fermi_level_per_eV_per_atom": 0.22, "electron_phonon_coupling_lambda": 0.31, "transport_electron_phonon_coupling": 0.29, "phonon_energy_below_which_half_of_the_transport_coupling_lies_meV": 6.8, "phonon_energy_below_which_half_of_the_resistivity_at_77K_lies_meV": 6.7}, "ground_state": {"method": "r²SCAN", "program": "dft", "energy_above_hull_meV_per_atom": 0, "magnetic_order": "none"}, "notes_on_the_results": {"notes": ["In μΩ cm, the resistivity is 1207 times the transport coupling, λ_tr, over the square of the plasma energy in eV, times 0.99 for how fully 300 K excites the phonons, and times 0.99 for the rest: the current favours the states that scatter least, and the bands change within kT of the Fermi level. The rise with temperature and the value at 77 K are by Ziman's formula, which at 77 K lay 10 to 80% above the full Boltzmann equation in our tests.", "The wire is a square one along c, the best of three directions at right angles, whose walls scatter every electron diffusely. Wires in other directions may differ: in our two tests on cubic metals, they gave up to 7% more in NiAl, and about twice as much in ReO₃.", "The mean free path isn't scaled to the converged plasma energy, and its convergence with the mesh for the Fermi surface wasn't checked. With an eighth of the points on the mesh for the Fermi surface, the resistivity comes out 3% higher, and changes by up to 9% along single directions, and the wire's differs by 1%. That is usually mostly the coarser mesh's own error, and no error bar. The full mesh's density of states is within 3% of the converged one. The phonons' own mesh wasn't refined. At q = (0, 0, 0.5) and q = (0.5, 0, 0.5) in the reciprocal axes of the cell that is given, where a distortion would double the primitive cell, the phonons are merely interpolated, so an instability there could be missed."]}, "run_times": {"this_property": ["r²SCAN single point, 2 runs (6 atoms): 4 s (80 k-points) and 10 s (891 k-points) on 4 vCPUs (AMD EPYC).", "r²SCAN relaxation (6 atoms, 441 k-points, 4 steps): 10 s on 4 vCPUs (AMD EPYC).", "r²SCAN DFPT electron–phonon coupling with its ground state, Boltzmann resistivity and Eliashberg equations (6 atoms, 324 k-points, 12-point q-mesh, 6,144-point fine k- and q-mesh): 5.2 min on 60 vCPUs (Intel Xeon).", "Together these used 5.3 vCPU-hours."]}}